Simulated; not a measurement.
{"formula": "Se2S", "space_group": "C2", "property": "point defect", "of": {"defect": "Se vacancy"}, "method": {"name": "DD-RSH-CAM supercell at one k-point, with the atoms held where r²SCAN+rVV10 left them after a search in PBEsol, and corrected for its size", "program": "VASP 6.6.1, with our DFT code for the band gap and the permittivities, and pydefect 0.10.1 for the correction", "known_error": "Seven anion vacancies' levels were 0.2 eV from measured ones on average."}, "notes": ["Charges from +2 to −2 were calculated, in a supercell of 48 atoms whose images lie 11.5 Å apart. There, at one mean-value k-point, away from Γ, VASP relaxed 16 defect structures with PBEsol, and then, with r²SCAN+rVV10, the best at each charge that the defect held. A relaxation stops, often at its first step in the second functional, once it is predicted to gain under 4 meV more in the first or 8 meV in the second, and that gain is counted. One that runs out of steps may have up to 50 meV left. The size correction (after Kumagai and Oba) uses a static permittivity of 6.5 to 12.2 by axis.", "Only the nearest neighbours are listed, so longer bonds may be left out.", "The remaining notes are on the crystal's structure and ground state.", "The gap in r²SCAN+rVV10 is typically 20 to 30% too narrow, by our tests."], "caution": "Some of these results are doubtful; see the notes after them.", "structure": {"cell": {"a": 7.288, "b": 4.448, "c": 4.824, "beta": 90.69}, "sites": [["Se", "4c", 0.1148, 0, 0.3256], ["S", "2a", 0, 0.6933, 0]], "relaxed_in": "r²SCAN+rVV10", "starting_structure": "a calculated one from the Alexandria database"}, "values": {"host_band_gap_eV": 2.26, "stable_charges": null, "transition_levels": [{"charges": "+1/-1", "above_valence_band_eV": null, "below_conduction_band_eV": null}, {"charges": "-1/-2", "above_valence_band_eV": 1.63, "below_conduction_band_eV": 0.63}]}, "ground_state": {"method": "r²SCAN+rVV10", "program": "our DFT code", "energy_above_hull_meV_per_atom": 35, "magnetic_order": "none"}, "notes_on_the_results": {"notes": ["From another starting structure this defect rearranged the whole cell, so a lower form exists, its energies are upper limits, and its levels may be wrong.", "VASP then ran DD-RSH-CAM on five of the defect's structures and on the perfect cell, with the atoms held. Those are the states that were stable in r²SCAN or might become so, and the hybrid hasn't tested any other charge. The valence-band top is the perfect cell's highest level, moved by r²SCAN's step from its k-point to the true top, and the gap of 2.3 eV is DD-RSH-CAM's by our DFT code. DD-RSH-CAM's share of exact exchange falls from 100% at short range to 12% at long range, which is the inverse of the crystal's electronic permittivity, and is half way between at 0.4 Å.", "At a charge of 0 it was run only without spin, between two states that have spin. So a lower state there may have been missed, and the level that skips it isn't settled.", "As the Fermi level rises through the gap, the defect's charge seems to go from +1 to −1, then −2. (+1/−1) isn't settled, and came out 0.80 eV above the valence-band top and 1.46 eV below the conduction-band bottom. It takes more than one electron at once, but there the charge 0 lies 0.01 eV higher, so near that a negative U isn't shown. (−1/−2) lies 1.63 eV above the valence-band top and 0.63 eV below the conduction-band bottom.", "Counting from the valence-band top, the study from r²SCAN+rVV10's energies, in HSE06's gap of 2.0 eV, has (+1/0) at 0.25 eV; (0/−1) at 0.78 eV; (−1/−2) at 1.38 eV. That puts (+1/0) 1.80 eV, (0/−1) 1.27 eV and (−1/−2) 0.66 eV below HSE06's conduction-band bottom.", "At a charge of −1, with one unpaired electron and 72% of the atoms' spin on one Se and one S, its nearest S (at first 2.24 Å away) moves about 0.1 Å inwards, and its nearest Se (at first 2.39 Å away) moves about 0.35 Å inwards. At a charge of +1, with one unpaired electron and 84% of the atoms' spin on one S and one Se, its nearest S (at first 2.24 Å away) moves about 0.1 Å inwards, and its nearest Se (at first 2.39 Å away) moves about 0.65 Å outwards, and one S and one Se have formed a bond of 2.37 Å. At a charge of −2, one Se atom nearby moves 1.0 Å, to lie between two empty sites, and then has 1 S at 2.25 Å, while one other Se atom moves 0.6 Å towards the site.", "At a charge of +2, DD-RSH-CAM leaves a force of 0.9 eV/Å, net of any in the perfect cell, on an atom of a localised state that misses being stable by 0.06 eV, so that state might gain up to some tenths of an eV by relaxing.", "The remark that a lower form exists rests on runs at a charge of −4 and −6, beyond the charges that were calculated here. So a further charge may be stable, but that doesn't show a lower form at any of these."]}, "run_times": {"this_property": ["Our DFT code, r²SCAN DFPT permittivity and Born charges with their ground state (3 atoms, 180 k-points, further k-points of its own for the field's response): 40 s on 4 vCPUs (AMD EPYC).", "Our DFT code, RPA@r²SCAN dielectric matrix at one q-point with its ground state (3 atoms, 9 k-points, 702 empty bands, 150 eV screening cutoff): 22 s on 4 vCPUs (Intel Xeon).", "Our DFT code, DD-RSH-CAM single point (3 atoms, 180 k-points): 22 s on 16 vCPUs (AMD EPYC).", "Our DFT code, DD-RSH-CAM's screened stand-in single point with band energies (3 atoms, 180 k-points, bands at 7 k-points): 52 s on 16 vCPUs (Intel Xeon).", "Our DFT code, r²SCAN single point, 2 runs (3 atoms): 6 s (128 k-points) and 9 s (486 k-points) on 4 vCPUs (Intel Xeon).", "Our DFT code, r²SCAN single point with band energies, 3 runs (3 atoms, 128 k-points): from 6 s (bands at 27 k-points) to 11 s (bands at 215 k-points) on 4 vCPUs (Intel Xeon), summing to 24 s.", "Our DFT code, HSE06 single point with band energies (3 atoms, 180 k-points, bands at 7 k-points): 59 s on 16 vCPUs (Intel Xeon).", "Our DFT code, r²SCAN single point with band energies (3 atoms, 240 k-points, bands at 4 k-points): 4 s on 4 vCPUs (AMD EPYC).", "Our DFT code, r²SCAN DFPT Γ-point phonons, permittivity and Born charges with their ground state (3 atoms, 180 k-points, further k-points of its own for the field's response): 17 s on 16 vCPUs (Intel Xeon).", "pydefect, finite-size charge corrections, 20 runs: 2 to 3 s each on 4 vCPUs, summing to 42 s.", "Its runs, timed or not, include those on the perfect crystal, and the semilocal search for the defect's structures."]}}